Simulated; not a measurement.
{"formula": "LiTlS", "space_group": "P4/nmm", "property": "point defect", "of": {"defect": "Tl on Li's site"}, "method": {"name": "r²SCAN+rVV10 supercell at one k-point, searched from several starting structures in PBEsol, corrected for its size, and set against HSE06's band edges", "program": "VASP 6.6.1, with our DFT code for the band edges and the permittivity, and pydefect 0.10.1 for the correction"}, "notes": ["Charges from +2 to −2 were calculated, in a supercell of 48 atoms whose images lie 11.1 Å apart. There, at one mean-value k-point, away from Γ, VASP relaxed 16 defect structures with PBEsol, and then, with r²SCAN+rVV10, the best at each charge that the defect held. A relaxation stops, often at its first step in the second functional, once it is predicted to gain under 4 meV more in the first or 8 meV in the second, and that gain is counted. One that runs out of steps may have up to 50 meV left. The size correction (after Kumagai and Oba) uses a static permittivity of 12 to 83 by axis.", "The remaining notes are on the crystal's structure and ground state.", "The gap in r²SCAN+rVV10 is typically 20 to 30% too narrow, by our tests.", "With spin–orbit coupling a gap in r²SCAN+rVV10 is usually too narrow, so it needn't be nearer the real one than the gap without."], "caution": "Some of these results are doubtful; see the notes after them.", "values": {"host_band_gap_eV": 1.51, "stable_charges": [2, 0], "transition_levels": [{"charges": "+2/0", "above_valence_band_eV": 1.07, "below_conduction_band_eV": 0.44}], "formation_energy_with_fermi_level_at_valence_band_top_eV": {"+2": -0.64, "+1": 0.64, "0": 1.49, "-1": 3.44, "-2": 5.24}, "formation_energy_with_fermi_level_in_mid_gap_eV": 0.87, "growth_for_these_energies": {"favours_the_defect": "most", "chemical_potentials_from_elements_at_0_K_eV": {"Tl": 0.0, "Li": -1.64}, "in_equilibrium_with": ["the phases into which the crystal would decompose, in its place", "solid Li₂S from the Materials Project", "solid Tl₂S from the Materials Project"]}, "capture_of_a_carrier": {"charge_before": 0, "captures": "hole", "zero_phonon_line_eV": 0.85, "relaxation_energy_eV": 0.61, "mean_phonon_energy_meV": 19, "huang_rhys_factor": null, "classical_barrier_to_nonradiative_capture_eV": 0.02, "emission_peak_if_radiative_eV": null, "emission_width_at_300_K_eV": null}}, "structure": {"origin_choice": 2, "cell": {"a": 3.919, "c": 8.35}, "sites": [["Li", "2a", 0.75, 0.25, 0], ["Tl", "2c", 0.25, 0.25, 0.3427], ["S", "2c", 0.25, 0.25, 0.8288]], "relaxed_in": "r²SCAN+rVV10", "starting_structure": "a calculated one, made by putting other elements into a structure from the Materials Project or the Crystallography Open Database and relaxing it with the learned potential PET-OMat"}, "ground_state": {"method": "r²SCAN+rVV10", "program": "our DFT code", "energy_above_hull_meV_per_atom": 34, "magnetic_order": "none"}, "notes_on_the_results": {"notes": ["Aligned by the mean electrostatic potential, HSE06's valence-band top lies 0.24 eV below r²SCAN+rVV10's, and its conduction-band bottom 0.06 eV above r²SCAN+rVV10's, whose gap is 1.21 eV with the supercell's settings. These values leave out spin–orbit coupling, which narrows the ground state's gap by 0.15 eV. Unless it is said below, a deep level stays put while those edges move, so its depth changes by that edge's shift.", "The level (+2/0) takes more than one electron at once (negative U), and there the charge +1 lies 0.21 eV higher. No negative state was found to be stable in the gap (though the crossing (0/−1) lies only 0.44 eV inside the conduction band).", "At a charge of +2, it has 4 S at 2.53 Å and 4 Li at 2.89 Å, where Li had 4 S at 2.43 Å and 4 Li at 2.77 Å. At a charge of 0, it has 4 Li at 2.70 to 3.19 Å, 4 S at 2.76 to 3.06 Å and 1 Tl at 3.12 Å, where Li had 4 S at 2.43 Å and 4 Li at 2.77 Å, and lies 0.6 Å off the site, and one S atom has moved 0.8 Å away from the defect's site.", "At a charge of −2 it or the atoms near it can rearrange, but the best such structure that was found misses being stable by 0.73 eV where it comes nearest: it has 3 S at 2.72 to 3.19 Å, 4 Li at 2.80 to 3.20 Å and 2 Tl at 3.20 to 3.31 Å, where Li had 4 S at 2.43 Å, 4 Li at 2.77 Å and 1 Tl at 3.47 Å (of which 1 S is now 3.38 Å away), and lies 1.3 Å off the site, and one Tl atom has moved 1.1 Å away from the defect's site.", "These energies put the crystal 34 meV per atom above its competing phases of other formulas, so it is taken as level with them, which narrows the chemical potentials' range or fixes them.", "At a charge of 0 the defect can capture a hole from the valence-band top, which frees 0.85 eV. The atoms then move, by 12.5 amu^½ Å in mass-weighted distance, and give 0.61 eV to phonons, so the emission peaks at 0.24 eV. Of that relaxation, 0.18 eV is the correction for the cell's size, mostly for the ions' polarisation beyond it. The motion and its forces are only those within the cell. By the forces that set off that motion, the phonons' mean energy is 19 meV, and so the Huang–Rhys factor is 32. That makes the band 0.26 eV wide at half its height in the cold, and 0.43 eV at 300 K. The two states' parabolas cross 0.02 eV up, which is the classical barrier to capture without light. Any error in HSE06's gap passes into these energies. This capture is at the level (+1/0), 0.85 eV above the valence-band top and 0.65 eV below the conduction-band bottom. That isn't among the levels above, since the state at a charge of +1 misses being stable by 0.21 eV where it comes nearest. In that state, with one unpaired electron and 79% of the atoms' spin on one Tl and four S, it has 4 S at 2.65 to 2.68 Å and 4 Li at 2.84 to 2.87 Å, where Li had 4 S at 2.43 Å and 4 Li at 2.77 Å. Stiff modes rule the phonons' mean energy, and far softer ones the atoms' motion, so that Huang–Rhys factor can't be trusted. By these energies so much of what the capture frees goes to phonons that it would hardly give light, so its peak and width are only for information. In our tests in GaN, this method's emission peaks were 0.15 to 0.9 eV too low.", "At a charge of −2 at least one starting structure didn't settle, or rearranged the whole cell, and is left out.", "With the Fermi level less than 0.32 eV above the valence-band top its energy is below zero, so it would form until it had pushed the Fermi level back.", "At a charge of −1, where it isn't stable, the last carriers may be the band's own, which only so small a cell holds near the defect. Only the nearest neighbours are listed, so longer bonds may be left out."], "on_the_method": {"known_error": "This sort of defect wasn't checked systematically, but donors' levels deeper than 0.1 eV were 0.4 eV from measured ones on average, and anion vacancies' 0.6 eV; formation energies were 0.5 eV off for Schottky and Frenkel pairs, nearly all in halides, and a like calculation of neutral oxygen vacancies was 0.8 eV off."}}, "run_times": {"this_property": ["Our DFT code, r²SCAN single point, 2 runs (6 atoms): 5 s (64 k-points) and 7 s (294 k-points) on 4 vCPUs (Intel Xeon).", "Our DFT code, r²SCAN single point with band energies, 4 runs (6 atoms): from 5 s (64 k-points, bands at 20 k-points) to 8 s (64 k-points, bands at 64 k-points) on 4 vCPUs (Intel Xeon), summing to 24 s.", "Our DFT code, HSE06 single point with band energies (6 atoms, 128 k-points, bands at 4 k-points): 35 s on 16 vCPUs (Intel Xeon).", "Our DFT code, r²SCAN DFPT Γ-point phonons, permittivity and Born charges with their ground state (6 atoms, 128 k-points, further k-points of its own for the field's response): 31 s on 16 vCPUs (Intel Xeon).", "Our DFT code, r²SCAN DFPT Γ-point phonons with their ground state (6 atoms, 432 k-points): 33 s on 16 vCPUs (Intel Xeon).", "pydefect, finite-size charge corrections, 18 runs: 2 to 3 s each on 4 vCPUs (AMD EPYC), summing to 49 s.", "Its runs, timed or not, include those on the perfect crystal, and any on an element, but not those behind its hull of competing phases."]}}